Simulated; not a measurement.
{"formula": "RhAs2", "space_group": "P2_1/c", "property": "band gap", "method": {"name": "HSE06, without phonons or spin–orbit coupling, but for the values that name the coupling", "program": "our DFT code", "known_error": "In our tests on 13 compounds of Ru, Rh or Os without moments, to which it gave under 2.3 eV, HSE06's gap was always wider than the measured one, by 0.35 eV on average."}, "notes": ["HSE06's band edges were sought on its k-mesh, at points where the ground state's bands lie at or near their edges, and where its own levels pointed to a narrower gap. So a place that symmetry doesn't fix is usually taken from those bands, and is only rough.", "Coordinates of k are in the reciprocal axes of the conventional cell."], "structure": {"cell": {"a": 6.092, "b": 6.105, "c": 6.178, "beta": 114.18}, "sites": [["Rh", "4e", 0.2277, 0.0009, 0.2114], ["As", "4e", 0.1615, 0.1291, 0.8182], ["As", "4e", 0.3434, 0.6274, 0.1311]], "relaxed_in": "r²SCAN", "starting_structure": "a calculated one from the Materials Project"}, "values": {"band_gap_eV": 0.73, "gap_type": "indirect", "valence_top_at": "zone-boundary point k = (0.5, 0, 0)", "conduction_bottom_at": "near k = (0.18, 0.44, 0.28)", "least_direct_gap_eV": 0.76, "least_direct_gap_at": "zone-boundary point k = (0.5, 0, 0)", "band_gap_with_spin_orbit_eV": 0.69}, "measured": ["Measured: optical gap 1.15 eV (powder, 298 K, diffuse reflectance)."], "ground_state": {"method": "r²SCAN", "program": "our DFT code", "energy_above_hull_meV_per_atom": 0, "band_gap_eV": 0.43, "magnetic_order": "none"}, "notes_on_the_results": {"notes": ["The gap with spin–orbit coupling is HSE06's, less the 0.04 eV that the coupling takes from the gap in r²SCAN on this structure.", "The remaining notes are on the crystal's structure and ground state.", "An estimate puts this formula's other structure higher. It rests on a stored DFT result in ABINIT's r²SCAN, shifted by a fit to the scale of our DFT code's r²SCAN. Only the shift depends on a structure that a learned potential relaxed."]}, "run_times": {"this_property": ["Our DFT code, HSE06 single point with band energies (12 atoms, 72 k-points, bands at 7 k-points): 3.5 min on 16 vCPUs (Intel Xeon).", "Our DFT code, r²SCAN+SOC single point with band energies (12 atoms, 72 k-points, with a search for the band edges over many further k-points): 12 min on 16 vCPUs (Intel Xeon).", "Together these used 4.1 vCPU-hours.", "Of these, the runs added for a study of the band edges with spin–orbit coupling (methods run: r²SCAN+SOC) used 3.1 vCPU-hours.", "A calculation may also rest on runs that weren't added for it."]}}